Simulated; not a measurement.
{"formula": "W2MoSe4S2", "space_group": "P3m1", "property": "refractive index and optical absorption", "method": {"name": "r²SCAN with spin–orbit coupling, by independent particles, with the shift that would give HSE06's gap without the coupling, and without excitons, local fields or phonons", "program": "dft", "known_error": "In our tests it missed 15 measured gaps of compounds of Tl, Pb or Bi by 0.4 eV on average, mostly too low, and eight refractive indices were 4% too high."}, "notes": ["Each transition is smeared by 0.1 eV, which limits how well an onset is placed.", "Local fields would lower the index and the absorption most for light polarised perpendicular to its layers. In our tests on four layered semiconductors, that index less the one within the layers was 0.2 to 0.6 too high, so a large birefringence may be half the real one, and a small one many times too small or of the wrong sign.", "The onsets share the error of HSE06's gap. In our tests on 150 semiconductors to which it gave 1 to 4 eV, HSE06 missed the measured gap by 0.3 eV on average, and was up to about 1 eV too narrow in ionic ones.", "The remaining notes are on the crystal's structure and ground state.", "With spin–orbit coupling a gap in r²SCAN+rVV10 is usually too narrow, so it needn't be nearer the real one than the gap without."], "caution": "Some of these results are doubtful; see the notes after them.", "structure": {"cell": {"a": 3.254, "c": 19.983}, "sites": [["W", "1a", 0, 0, 0], ["W", "1a", 0, 0, 0.3498], ["Mo", "1b", "1/3", "2/3", 0.6695], ["Se", "1a", 0, 0, 0.5856], ["Se", "1a", 0, 0, 0.7533], ["Se", "1b", "1/3", "2/3", 0.0842], ["Se", "1b", "1/3", "2/3", 0.9158], ["S", "1b", "1/3", "2/3", 0.273], ["S", "1b", "1/3", "2/3", 0.4266]], "relaxed_in": "r²SCAN+rVV10", "starting_structure": "a calculated one from the Alexandria database"}, "values": {"refractive_index_at_long_wavelengths": 3.42, "electronic_permittivity": 11.7, "refractive_index_at_589_nm": 4.18, "refractive_index_at_589_nm_by_polarisation": {"across c": 4.61, "along c": 3.17}, "birefringence_at_long_wavelengths": 0.747, "birefringence_at_589_nm": 1.442, "abbe_number": null, "onset_of_direct_absorption_at_1_per_μm_eV": 1.68, "onset_above_band_gap_eV": 0.78, "onset_of_direct_absorption_at_10_per_μm_eV": 2.17, "direct_absorption_at_589_nm_per_μm": 8.1, "efficiency_of_an_ideal_solar_cell_0.5_μm_thick_by_direct_absorption_percent": 13.1}, "ground_state": {"method": "r²SCAN+rVV10", "program": "dft", "energy_above_hull_meV_per_atom": 21, "magnetic_order": "none"}, "notes_on_the_results": {"notes": ["Every transition is moved up by 0.29 eV, which without the coupling would make the least direct gap 1.15 eV, as in HSE06. The coupling narrows r²SCAN's least direct gap by 0.25 eV, to 0.61 eV, which the shift makes 0.89 eV. The band gap is taken as 0.89 eV too, since the change in r²SCAN's would leave the one in HSE06 at 0.94 eV, above that direct gap.", "Direct absorption that is under 1 per μm, but can still matter in a thick piece, begins at the least direct gap of 0.89 eV.", "Some polarisation reaches 1 per μm at 1.65 eV, and at 2.34 eV all of them do, a spread of 0.69 eV. By axis, it is first reached at 1.65 eV across c and 2.34 eV along c.", "Up to 8 eV, the mean ε₂, smoothed by 0.1 eV, has peaks of 14 at 3.5 eV and 12 at 5.2 eV.", "Light of 589 nm lies above the direct gap, so the index there is the real part of a complex one, which we haven't tested and which can change fast with the wavelength. The mean index rises by 0.3240 from 656 to 486 nm, for an Abbe number of 9.8, which doesn't count, since the crystal absorbs at or near those wavelengths.", "Sunlight (AM1.5G) offers 52.1 mA/cm² above the band gap of 0.89 eV, of which a film 500 nm thick on a mirror, with no reflection at its front, absorbs 24.3. With only the radiative loss of a perfect absorber with that gap, a film's efficiency would be 13.1%.", "Without the coupling, by the same functional and shift, absorption would reach 1 per μm at 1.86 eV, which is 0.73 eV above its band gap of 1.13 eV; the spread between polarisations would be 0.66 eV; at 589 nm the absorption would be 8.8 per μm and the index 4.24; a film's efficiency would be 14.2%.", "The remaining notes are on the crystal's structure and ground state.", "At its size, the gap in r²SCAN+rVV10 is typically 20 to 40% too narrow, by our tests, and can be under half the real one."]}, "run_times": {"this_property": ["r²SCAN single point, 2 runs (9 atoms): 11 s (98 k-points) and 28 s (288 k-points) on 4 vCPUs (AMD EPYC).", "r²SCAN single point with band energies, 2 runs (9 atoms, 144 k-points): 24 s (bands at 105 k-points) and 28 s (bands at 42 k-points) on 4 vCPUs (AMD EPYC).", "HSE06 single point with band energies (9 atoms, 144 k-points, bands at 3 k-points): 61 s on 16 vCPUs (AMD EPYC).", "HSE06 single point (9 atoms, 144 k-points): 71 s on 16 vCPUs (AMD EPYC).", "r²SCAN+SOC single point with band energies (9 atoms, 144 k-points, with a search for the band edges over many further k-points): 32 s on 16 vCPUs (AMD EPYC).", "r²SCAN+SOC single point with independent-particle optics (9 atoms, 288 k-points, 7,776-point k-mesh for the optics, 102 empty bands): 25 min on 32 vCPUs (Intel Xeon).", "r²SCAN single point with independent-particle optics (9 atoms, 288 k-points, 7,776-point k-mesh for the optics, 51 empty bands): 4.7 min on 16 vCPUs (AMD EPYC).", "r²SCAN single point with independent-particle optics (9 atoms, 225 k-points, 51 empty bands, k·p interpolation between the k-points): 3.5 min on 4 vCPUs (AMD EPYC).", "Together these used 16 vCPU-hours."]}}